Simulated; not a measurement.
{"formula": "NiBe", "space_group": "Pm-3m", "property": "Raman spectrum", "method": {"name": "harmonic modes at Γ, from force constants by perturbation theory in r²SCAN", "program": "The DFT code, with our own scripts for the modes and their symmetries", "known_error": "In our tests on 8 metals, half of 23 measured Raman lines were met within 2.1%, but three were 13 to 15% off."}, "notes": ["The k-points can move a metal's low modes far: in our tests a denser mesh raised one by half in one metal, and made a large imaginary one real in another."], "structure": {"cell": {"a": 2.588}, "sites": [["Ni", "1a", 0, 0, 0], ["Be", "1b", 0.5, 0.5, 0.5]], "relaxed_in": "r²SCAN", "starting_structure": "a calculated one from the Materials Project"}, "values": {"lines_allowed_by_symmetry": 0, "strongest_line_cm-1": null, "strongest_line_percent_of_area": null, "strongest_line_efficiency_1e-9_per_cm_per_sr": 0, "total_efficiency_1e-9_per_cm_per_sr": 0, "lines": [], "optical_modes_by_where_symmetry_allows_them": {"infrared": "T1u"}}, "ground_state": {"method": "r²SCAN", "program": "dft", "energy_above_hull_meV_per_atom": 0, "magnetic_order": "none"}, "notes_on_the_results": {"notes": ["There is no first-order Raman line. Weaker scattering by pairs of phonons isn't calculated.", "A separate calculation of its harmonic spectrum, by frozen waves, found no imaginary mode at its own wavevectors."]}, "run_times": {"this_property": ["r²SCAN DFPT Γ-point phonons with their ground state (2 atoms, 11,664 k-points): 16 s on 16 vCPUs (Intel Xeon)."]}}